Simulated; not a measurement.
{"formula": "MgRhCu2", "space_group": "P4/mmm", "property": "plasma frequency and Fermi velocity", "method": {"name": "r²SCAN", "program": "The DFT code and BoltzTraP2 26.3.1", "known_error": "In our tests on 28 metals, its plasma frequencies missed the measured ones by 13% in the median and were mostly too high, most of all in the magnets Fe and FeSn, at 1.7 and 2.6 times the measured."}, "notes": ["BoltzTraP2 interpolated the bands from 336 irreducible k-points. The sums over the Fermi surface are at 300 K, without spin–orbit coupling. The plasma frequency is Drude's, unscreened. All electrons are taken to have one mean free path λ, which isn't calculated. Correlations that make electrons heavier are left out."], "values": {"plasma_frequency_eV": 5.6, "rms_fermi_velocity_1e5_m_per_s": 5.42, "resistivity_times_mean_free_path_1e-16_ohm_m2": 9.35, "lowest_plasma_frequency_eV": 5.38, "highest_plasma_frequency_eV": 5.71, "resistivity_times_mean_free_path_along_best_axis_1e-16_ohm_m2": 9.16, "resistivity_times_mean_free_path_along_worst_axis_1e-16_ohm_m2": 9.45}, "structure": {"cell": {"a": 3.702, "c": 3.861}, "sites": [["Mg", "1a", 0, 0, 0], ["Rh", "1c", 0.5, 0.5, 0], ["Cu", "2e", 0, 0.5, 0.5]], "relaxed_in": "r²SCAN", "starting_structure": "a calculated one from the Alexandria database"}, "ground_state": {"method": "r²SCAN", "program": "dft", "energy_above_hull_meV_per_atom": 46, "magnetic_order": "none"}, "notes_on_the_results": {"notes": ["The plasma frequency is 5.71 eV in the ab plane and 5.38 along c, with a root mean square of 5.60. On their own k-mesh, these sums have 0.54 states per eV and atom at the Fermi level.", "The resistivity times λ is 9.45 × 10⁻¹⁶ Ω m² in the ab plane and 9.16 along c, with a harmonic mean of 9.35."]}, "run_times": {"this_property": ["r²SCAN single point with band energies, 3 runs (4 atoms, 810 k-points): from 7 s (bands at 135 k-points) to 9 s (bands at 320 k-points) on 4 vCPUs (AMD EPYC), summing to 25 s.", "BoltzTraP2, band interpolation and Boltzmann transport, 2 runs (4 atoms, 5 bands): 13 s (135 irreducible k-points) and 15 s (336 irreducible k-points) on 4 vCPUs (Intel Xeon).", "Together these used 3.5 vCPU-minutes."]}}